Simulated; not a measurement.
{"formula": "SrZn11", "space_group": "I4_1/amd", "property": "vacancy", "of": {"defect": "Sr vacancy", "charge": 0}, "method": {"name": "r²SCAN supercell, relaxed in a fixed cell", "program": "dft", "known_error": "In 25 pure metals the vacancy's energy was 0.3 eV from the measured one on average and up to 1.1 eV off; no alloy or metallic compound was checked, and of magnetic compounds only two oxides, whose O vacancies were 0.3 and 0.9 eV too high."}, "notes": ["It is in a supercell of 72 atoms that repeats every 10.6 Å.", "Its cell was run without spin, so no moment was looked for.", "In the compound the chemical potential of Sr is at most its element's, and wherever it is lower, the vacancy costs less by as much."], "caution": "Some of these results are doubtful; see the notes after them.", "structure": {"origin_choice": 2, "cell": {"a": 10.594, "c": 6.801}, "sites": [["Sr", "4a", 0, 0.75, 0.125], ["Zn", "4b", 0, 0.25, 0.375], ["Zn", "8d", 0, 0, 0.5], ["Zn", "32i", 0.1231, 0.0431, 0.1817]], "relaxed_in": "r²SCAN", "starting_structure": "a measured one from the Crystallography Open Database"}, "values": {"formation_energy_with_its_atom_put_in_its_element_eV": 3.07, "the_same_with_no_atom_moved_eV": 3.17, "element_as": "fcc Sr (space group Fm-3m, ferromagnetic in r²SCAN, unlike the real metal; the moments lower that metal by about 8 meV per Sr atom)", "change_of_net_moment_muB": null}, "ground_state": {"method": "r²SCAN", "program": "dft", "energy_above_hull_meV_per_atom": 16, "magnetic_order": "none"}, "notes_on_the_results": {"notes": ["The energy with no atom moved is rough, since it adds the gain by relaxing as found on the relaxation's coarser k-points.", "Relaxing moves the nearest atoms: 22 Zn by 0.04 Å inwards on average.", "The final run's finer k-points raised the vacancy's energy by 0.16 eV, which is included. A learned potential (PET-OMat) gave DFT its first guess, and found no other low minimum by pushing the atoms around this vacancy."]}, "run_times": {"this_property": ["The learned potential PET-OMat, relaxations of a supercell with a vacancy (71 atoms, 1 defect position): 67 s on 16 vCPUs (AMD EPYC).", "r²SCAN relaxation in a fixed cell (71 atoms, 16 k-points, 3 steps): 4 s on one H100 GPU.", "r²SCAN relaxation in a fixed cell (72 atoms, 16 k-points, 4 steps): 1.9 min on 4 vCPUs (Intel Xeon 6975P-C).", "r²SCAN single point (24 atoms, 441 k-points): 91 s on 16 vCPUs (AMD EPYC).", "r²SCAN single point, 2 runs: 14 s (24 atoms, 48 k-points) and 65 s (71 atoms, 16 k-points) on 4 vCPUs (AMD EPYC 9R45).", "r²SCAN single point (71 atoms, 147 k-points): 6 s on one H100 GPU.", "Together these used 55 vCPU-minutes and 10 s of an H100.", "Its runs, timed or not, include those on the perfect crystal, but not any shared ones behind its element's energy."]}}